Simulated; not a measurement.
{"formula": "Ba3Zr2O7", "space_group": "I4/mmm", "property": "point defect", "of": {"defect": "Er on Ba's site", "site": ["Ba", "4e", 0, 0, 0.186]}, "method": {"name": "HSE06 supercell at one k-point, with the atoms held where r²SCAN left them after a search in PBEsol, and corrected for its size, with the 4f electrons of Er held in the core, as many as Er³⁺ has", "program": "VASP 6.6.1, with our DFT code for the band gap and the permittivities, and pydefect 0.10.1 for the correction", "known_error": "This sort of defect wasn't checked systematically, but donors' levels deeper than 0.1 eV were 0.3 eV from measured ones on average, and anion vacancies' 0.5 eV; any level at which the 4f shell of Er gains or loses an electron is missing, and so is any charge that needs one."}, "notes": ["Charges from +1 to −1 were calculated, in a supercell of 108 atoms whose images lie 12.6 Å apart. There, at one mean-value k-point, away from Γ, VASP relaxed twelve defect structures with PBEsol, and then, with r²SCAN, the best at each charge that the defect held. A relaxation stops, often at its first step in the second functional, once it is predicted to gain under 4 meV more in the first or 8 meV in the second, and that gain is counted. One that runs out of steps may have up to 50 meV left. The size correction (after Kumagai and Oba) uses a static permittivity of 24 to 45 by axis. Of two sites it is on the one that is lowest at a charge of +1, by 0.52 eV in PBEsol. Its other charges were started only there, and on another site its levels may differ.", "Only the nearest neighbours are listed, so longer bonds may be left out.", "The remaining notes are on the crystal's structure and ground state.", "The gap in r²SCAN is typically 20 to 30% too narrow, by our tests."], "caution": "Some of these results are doubtful; see the notes after them.", "values": {"host_band_gap_eV": 4.68, "stable_charges": [1, 0], "transition_levels": [{"charges": "+1/0", "above_valence_band_eV": 4.68, "below_conduction_band_eV": 0.0, "kind": "shallow donor"}]}, "structure": {"cell": {"a": 4.204, "c": 21.853}, "sites": [["Ba", "2a", 0, 0, 0], ["Ba", "4e", 0, 0, 0.186], ["Zr", "4e", 0, 0, 0.4027], ["O", "2b", 0, 0, 0.5], ["O", "4e", 0, 0, 0.307], ["O", "8g", 0, 0.5, 0.0962]], "relaxed_in": "r²SCAN", "starting_structure": "a calculated one from the Materials Project"}, "ground_state": {"method": "r²SCAN", "program": "our DFT code", "energy_above_hull_meV_per_atom": 0, "magnetic_order": "none"}, "notes_on_the_results": {"notes": ["VASP then ran HSE06 on two of the defect's structures and on the perfect cell, with the atoms held. Those are the states that were stable in r²SCAN or might become so, and the hybrid hasn't tested any other charge. The valence-band top is the perfect cell's highest level, moved by r²SCAN's step from its k-point to the true top, and the gap of 4.7 eV is HSE06's by our DFT code.", "As the Fermi level rises through the gap, the defect's charge goes from +1 to 0. (+1/0) is shallow: no deeper state of its electron was found, and a hydrogen-like model with a calculated band mass of 0.54 free-electron masses binds it by under 0.01 eV. No negative state was found to be stable in the gap.", "Counting from the valence-band top, the study from r²SCAN's energies, in the same gap, has (+1/0) shallow, under 0.01 eV from the conduction-band bottom by a hydrogen-like model.", "At a charge of +1, it has 6 O at 2.20 to 2.64 Å, where Ba had 9 O at 2.64 to 2.98 Å (of which 3 O are now 3.36 to 3.55 Å away), and lies 0.5 Å off the site.", "In HSE06 some of the charge is in a band at a charge of 0, so that state is left out.", "The 4f electrons of Er are held in the core, so any band edge, level or trapping that they would bring is left out. At a charge of −1 the extra electrons spread widely from each of the search's usual starting structures that settled in PBEsol, whose conduction band lies too low. So four distorted starting structures were relaxed again at a k-point where that band lies 0.42 eV higher. None gave a settled structure with those electrons localised in the gap. A DX centre isn't ruled out.", "These further numbers aren't settled. A state at a charge of 0 isn't counted, since some of the charge is in a band. If it is counted, then by HSE06's own states, at +1 and 0, (+1/0) lies 0.18 eV inside the conduction band. The energy of so spread an electron depends on the cell. At its one k-point, the perfect crystal's lowest empty level lies 0.26 eV above the conduction-band bottom, and the electron gains up to 0.08 eV by exchange with itself.", "A shallow level's depth isn't the hybrid's own, since the model takes its mass and permittivity from the study in r²SCAN. HSE06 often makes so wide a gap too narrow, by a few tenths of an eV or, in the widest, by over 2 eV, so levels may lie further from one edge or both than is given, and one just inside the true gap may be missed."]}, "run_times": {"this_property": ["Our DFT code, r²SCAN single point (12 atoms, 64 k-points): 7 s on 4 vCPUs (Intel Xeon 6975P-C).", "Our DFT code, HSE06 single point with band energies (12 atoms, 25 k-points, bands at 5 k-points): 49 s on 16 vCPUs (AMD EPYC).", "Our DFT code, r²SCAN single point with band energies (12 atoms, 147 k-points, bands at 4 k-points): 11 s on 4 vCPUs (AMD EPYC).", "Our DFT code, r²SCAN DFPT Γ-point phonons, permittivity and Born charges with their ground state (12 atoms, 64 k-points, further k-points of its own for the field's response): 58 s on 4 vCPUs (AMD EPYC).", "pydefect, finite-size charge corrections, 16 runs: 2 to 3 s each on 4 vCPUs, summing to 36 s.", "Its runs, timed or not, include those on the perfect crystal, and the semilocal search for the defect's structures."]}}